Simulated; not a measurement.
{"material": "amorphous SiO₂/largely crystalline HfO₂ with an oxide layer of 50% Ba and 50% Y, at 3.6×10¹⁴ cations/cm²", "family": "thinner and thicker dipole layers between amorphous silica and largely crystalline hafnia", "design": {"dopant": "Y", "codopant": "Ba", "share": 50, "cations": 4}, "added_cations_1e14_per_cm2": {"Ba": 1.81, "Y": 1.81}, "method": "Learned potentials made this structure. NEP89 quenched the two films, and PET-MAD relaxed them, and then, with every mass set to 25 u, melted the middle of the stack at 5000 K, held it at 3200 K for 4.5 ps, cooled it to 1400 K in 9 ps and then to 100 K, and relaxed it. r²SCAN at 500 eV (PAW, Γ point, dipole correction) then relaxed it for up to 12 steps, towards 0.12 eV/Å. Atoms tagged 0 stayed where the potentials put them, and those tagged 2 moved as one body. The undoped stacks' and crystalline oxides' values were calculated beforehand in the DFT code, with the same PAW files. A threshold shift is the vacuum step of a blank, which is the same stack with a layer of HfO₂, less this stack's. The blank's layer has as many cations as this one. What HSE06 adds to the blank is taken from a blank with eight. No cell was tested for whether bonds still join the silica to the hafnia.", "check_against_measurements": "At this dose the method failed its check. With La, Al and Y, mean shifts from the blank were 0.165 V off, where predicting no shift gives 0.166, though the three came out in the measured order. From the stack with no layer, which wasn't the check's zero, they were 0.05 V off. The measured values were interpolated or scaled from other doses, and the other elements and quantities are unchecked at this one. No measured shift was compared for Ba. Measured with Y alone, in other stacks: −0.14 V for 0.1 nm of its oxide, and −0.22 V for 0.7 nm (Zheng et al., IEEE Transactions on Electron Devices, 2022).", "limits": "There is no silicon channel, gate metal or fixed charge, and the layer was put at the interface by hand. The potentials have no explicit long-range electrostatics. PET-MAD's energies favour large dipoles more than r²SCAN's do, so it probably exaggerates differences between layers. The slab's free faces can set its gap. The melt's height is fixed by an assumed volume for each oxide, which the added thickness mostly repeats.", "note": "This is one small glass. Its step scatters from glass to glass by 0.6 to 1.2 V, depending on the layer, so only the mean of many is a prediction. A state's shares are as the DFT code divides it among the atoms, and another division would give other shares.", "zero_of_the_shifts": "The blank only adds HfO₂ to HfO₂, which should shift nothing, yet its vacuum step lies 0.21 ± 0.05 V from that of the stack with no layer, for an unknown cause. So the zero of these shifts is unsure by about that much, and those from the blank were mostly more negative than the measured ones.", "threshold_shift_of_all_cells_V": {"mean": -0.535, "standard_error": 0.074, "cells": 128, "mean_from_the_stack_with_no_layer": -0.322}, "r2SCAN": {"vacuum_step_hafnia_less_silica_eV": -1.879, "slab_gap_eV": 3.798, "highest_filled_state_shares": {"O": 0.94, "Si": 0.04, "Hf": 0.0, "Y": 0.0, "Ba": 0.02}, "lowest_empty_state_shares": {"O": 0.4, "Si": 0.0, "Hf": 0.6, "Y": 0.0, "Ba": 0.0}, "threshold_shift_V": 0.0, "largest_force_left_eV_per_angstrom": 0.051, "dopants": {"Ba": {"effective_coordination_number": 4.41, "oxygen_bond_angstrom": 2.705, "share_of_its_oxygens_on_Si": 0.7, "share_of_its_oxygens_on_Hf": 0.6}, "Y": {"effective_coordination_number": 5.1, "oxygen_bond_angstrom": 2.27, "share_of_its_oxygens_on_Si": 0.6, "share_of_its_oxygens_on_Hf": 0.4}}, "Si_O_Si_bridges": 43, "oxygens_on_one_Si": 10, "O_O_bonds": 0}, "structure_from_the_learned_potentials": {"cell_angstrom": [10.5, 10.5, 28.0], "elements": "O Si Si O O Si Si O O Si O O O O O O Si Si O O O O O Si O O O O O Si O O Si Si Si O O O O O Si O Si O O Si O Si O O O O O O Si Si Si O Si O Si O O O O O Si Si Si O O O O O Hf O O O O O Hf O Hf O Hf O O O O Hf O O O O O Hf O Hf Hf O Hf O O Hf Hf O O O O Hf O O Hf O O Hf Hf O Hf Hf O Hf Hf O O O Hf O O O O Hf O Hf O O Hf Hf O O O O O O O O Y Y Ba O O Ba O", "tags": "100010010110110111110011000011111010011100101100100110011100101100100111222212212121221211222221122221211212112212211212111111212112211222111111111111111", "positions_angstrom": [[1.654, 5.402, 12.734], [0.858, 0.258, 6.564], [0.683, 7.931, 6.216], [0.767, 7.976, 7.846], [4.355, 9.65, 10.777], [5.648, 7.048, 6.471], [1.409, 3.101, 6.629], [4.403, 5.674, 12.283], [6.904, 7.275, 5.418], [0.443, 3.191, 14.66], [2.827, 0.144, 12.471], [8.52, 2.298, 8.092], [6.24, 1.004, 12.575], [6.398, 8.991, 9.485], [2.857, 6.079, 7.936], [2.847, 1.518, 10.155], [2.871, 6.399, 12.246], [7.146, 1.004, 11.245], [8.634, 7.622, 11.209], [1.983, 9.36, 10.148], [10.346, 3.455, 6.371], [1.143, 9.414, 5.682], [10.296, 4.478, 15.382], [9.273, 9.131, 11.125], [4.306, 6.373, 5.815], [8.108, 4.556, 6.87], [7.948, 8.412, 7.503], [8.141, 2.042, 5.618], [10.251, 9.374, 12.322], [7.512, 2.512, 9.39], [9.745, 5.23, 11.401], [2.442, 6.448, 10.636], [5.934, 6.26, 12.365], [8.178, 8.204, 5.882], [5.222, 8.327, 10.352], [1.36, 10.481, 8.087], [1.685, 6.778, 5.688], [1.237, 3.587, 10.747], [8.027, 10.168, 11.2], [3.035, 7.808, 13.001], [8.206, 0.493, 6.172], [6.148, 6.028, 7.619], [0.557, 4.428, 11.963], [6.993, 0.261, 7.267], [4.496, 4.339, 15.277], [2.898, 0.013, 10.864], [1.627, 2.932, 8.216], [8.802, 3.104, 6.695], [9.952, 9.27, 9.641], [5.395, 8.51, 7.2], [6.852, 3.969, 9.121], [8.137, 2.358, 10.934], [4.651, 6.971, 9.66], [9.749, 0.4, 6.686], [2.838, 5.842, 6.342], [2.337, 3.031, 9.692], [8.499, 6.086, 10.788], [7.019, 5.596, 11.343], [6.639, 9.308, 7.935], [1.596, 1.596, 5.996], [3.533, 3.039, 15.407], [2.412, 4.269, 6.056], [5.748, 7.885, 11.881], [6.438, 1.301, 9.735], [9.667, 7.594, 5.693], [8.064, 9.692, 5.177], [3.394, 5.884, 9.454], [0.899, 9.18, 8.937], [7.376, 5.182, 8.187], [8.426, 5.956, 9.16], [0.072, 3.342, 13.074], [3.499, 4.232, 9.622], [4.56, 6.556, 21.012], [4.23, 8.306, 22.822], [3.081, 10.056, 22.396], [7.039, 4.806, 22.776], [8.416, 8.402, 18.617], [9.483, 8.309, 22.82], [7.082, 10.06, 20.817], [4.415, 1.668, 15.261], [0.418, 1.307, 21.29], [3.263, 4.816, 18.856], [5.674, 4.806, 21.298], [8.657, 6.434, 16.999], [3.084, 3.056, 22.394], [1.787, 4.812, 22.772], [3.543, 6.601, 17.093], [7.087, 6.55, 20.815], [5.976, 3.014, 17.179], [7.179, 10.026, 18.777], [4.558, 3.056, 21.003], [4.556, 10.059, 21.012], [9.809, 6.56, 21.007], [1.785, 1.307, 22.762], [9.482, 4.812, 22.823], [2.012, 10.037, 18.651], [0.498, 10.055, 17.164], [8.338, 6.557, 22.4], [5.672, 1.309, 21.301], [9.48, 1.302, 22.818], [8.336, 3.058, 22.405], [6.076, 6.553, 17.057], [1.832, 3.06, 20.81], [2.122, 3.083, 18.779], [4.686, 4.903, 17.356], [7.088, 3.057, 20.818], [3.403, 10.058, 17.013], [9.808, 3.061, 21.014], [0.789, 3.096, 17.323], [10.092, 1.486, 17.289], [9.802, 10.057, 21.002], [7.041, 8.306, 22.768], [9.977, 4.807, 17.377], [1.832, 10.054, 20.809], [1.836, 6.556, 20.81], [7.355, 3.026, 18.63], [7.343, 6.488, 18.682], [4.227, 1.311, 22.822], [4.632, 8.372, 17.246], [3.084, 6.556, 22.398], [3.192, 8.358, 18.84], [4.671, 1.23, 17.407], [2.118, 6.596, 18.676], [8.726, 3.088, 17.104], [0.717, 4.84, 19.147], [0.684, 1.313, 19.129], [0.423, 4.811, 21.295], [5.286, 8.537, 15.208], [1.789, 8.309, 22.767], [8.457, 1.04, 18.458], [0.687, 8.321, 19.144], [8.336, 10.056, 22.398], [7.038, 1.311, 22.777], [9.951, 8.173, 17.313], [5.888, 8.264, 19.08], [4.229, 4.802, 22.817], [0.422, 8.31, 21.292], [5.67, 8.308, 21.298], [10.355, 1.747, 15.22], [5.953, 1.318, 19.171], [5.953, 4.843, 19.069], [9.064, 8.707, 15.637], [8.473, 4.79, 18.915], [3.225, 1.291, 18.864], [2.097, 3.061, 14.71], [0.733, 6.587, 17.181], [7.27, 7.457, 15.339], [4.562, 9.469, 13.252], [6.735, 2.998, 14.362], [6.628, 6.127, 13.8], [3.393, 3.06, 17.076], [0.928, 9.84, 14.22], [5.998, 10.143, 17.192]]}, "structure_after_r2SCAN": {"cell_angstrom": [10.5, 10.5, 28.0], "elements": "O Si Si O O Si Si O O Si O O O O O O Si Si O O O O O Si O O O O O Si O O Si Si Si O O O O O Si O Si O O Si O Si O O O O O O Si Si Si O Si O Si O O O O O Si Si Si O O O O O Hf O O O O O Hf O Hf O Hf O O O O Hf O O O O O Hf O Hf Hf O Hf O O Hf Hf O O O O Hf O O Hf O O Hf Hf O Hf Hf O Hf Hf O O O Hf O O O O Hf O Hf O O Hf Hf O O O O O O O O Y Y Ba O O Ba O", "tags": "100010010110110111110011000011111010011100101100100110011100101100100111222212212121221211222221122221211212112212211212111111212112211222111111111111111", "positions_angstrom": [[1.637, 5.409, 12.68], [0.858, 0.258, 6.564], [0.683, 7.931, 6.216], [0.767, 7.976, 7.846], [4.351, 9.664, 10.703], [5.648, 7.048, 6.471], [1.409, 3.101, 6.629], [4.375, 5.676, 12.175], [6.904, 7.275, 5.418], [0.276, 3.259, 14.471], [2.823, 0.205, 12.388], [8.52, 2.298, 8.092], [6.179, 0.974, 12.508], [6.42, 8.991, 9.486], [2.857, 6.079, 7.936], [2.89, 1.533, 10.088], [2.845, 6.418, 12.186], [7.135, 0.998, 11.212], [8.594, 7.652, 11.186], [1.982, 9.358, 10.136], [10.346, 3.455, 6.371], [1.143, 9.414, 5.682], [10.125, 4.57, 15.147], [9.28, 9.137, 11.102], [4.306, 6.373, 5.815], [8.108, 4.556, 6.87], [7.948, 8.412, 7.503], [8.141, 2.042, 5.618], [10.298, 9.33, 12.268], [7.51, 2.515, 9.383], [9.772, 5.295, 11.278], [2.411, 6.446, 10.579], [5.897, 6.262, 12.284], [8.178, 8.204, 5.882], [5.22, 8.333, 10.319], [1.36, 10.481, 8.087], [1.685, 6.778, 5.688], [1.278, 3.609, 10.699], [8.051, 10.19, 11.218], [3.037, 7.834, 12.903], [8.206, 0.493, 6.172], [6.148, 6.028, 7.619], [0.551, 4.471, 11.858], [6.993, 0.261, 7.267], [4.305, 4.446, 15.022], [2.901, 0.036, 10.789], [1.627, 2.932, 8.216], [8.802, 3.104, 6.695], [9.942, 9.288, 9.616], [5.395, 8.51, 7.2], [6.852, 3.969, 9.121], [8.101, 2.371, 10.94], [4.652, 6.975, 9.646], [9.749, 0.4, 6.686], [2.838, 5.842, 6.342], [2.376, 3.046, 9.656], [8.492, 6.127, 10.734], [7.015, 5.616, 11.286], [6.639, 9.308, 7.935], [1.596, 1.596, 5.996], [3.378, 3.128, 15.162], [2.412, 4.269, 6.056], [5.745, 7.896, 11.848], [6.446, 1.29, 9.7], [9.667, 7.594, 5.693], [8.064, 9.692, 5.177], [3.402, 5.88, 9.438], [0.899, 9.18, 8.937], [7.376, 5.182, 8.187], [8.419, 5.994, 9.116], [-0.053, 3.372, 12.887], [3.546, 4.233, 9.596], [4.378, 6.683, 20.746], [4.047, 8.432, 22.556], [2.899, 10.183, 22.13], [6.856, 4.933, 22.51], [8.231, 8.526, 18.363], [9.3, 8.436, 22.554], [6.899, 10.186, 20.551], [4.264, 1.763, 15.029], [0.235, 1.433, 21.024], [3.089, 4.938, 18.579], [5.492, 4.932, 21.032], [8.496, 6.561, 16.76], [2.902, 3.183, 22.128], [1.604, 4.938, 22.506], [3.373, 6.73, 16.832], [6.905, 6.677, 20.549], [5.816, 3.139, 16.907], [7.004, 10.151, 18.52], [4.375, 3.183, 20.737], [4.373, 10.186, 20.746], [9.626, 6.687, 20.741], [1.603, 1.433, 22.496], [9.3, 4.938, 22.557], [1.85, 10.156, 18.394], [0.338, 10.179, 16.932], [8.155, 6.683, 22.134], [5.49, 1.435, 21.035], [9.298, 1.429, 22.552], [8.153, 3.184, 22.139], [5.912, 6.661, 16.819], [1.65, 3.187, 20.544], [1.953, 3.201, 18.516], [4.508, 5.029, 17.082], [6.905, 3.184, 20.552], [3.233, 10.159, 16.751], [9.626, 3.187, 20.748], [0.621, 3.208, 17.068], [9.909, 1.6, 17.065], [9.619, 10.183, 20.736], [6.858, 8.433, 22.502], [9.81, 4.928, 17.127], [1.65, 10.18, 20.543], [1.654, 6.683, 20.544], [7.166, 3.154, 18.371], [7.172, 6.602, 18.434], [4.044, 1.438, 22.556], [4.479, 8.473, 17.02], [2.902, 6.682, 22.132], [3.016, 8.476, 18.596], [4.499, 1.338, 17.148], [1.945, 6.714, 18.408], [8.556, 3.213, 16.867], [0.545, 4.966, 18.882], [0.507, 1.442, 18.878], [0.24, 4.937, 21.029], [5.199, 8.618, 15.029], [1.606, 8.435, 22.501], [8.27, 1.159, 18.209], [0.51, 8.44, 18.888], [8.153, 10.182, 22.132], [6.856, 1.437, 22.511], [9.783, 8.296, 17.078], [5.707, 8.391, 18.825], [4.046, 4.929, 22.551], [0.239, 8.437, 21.026], [5.488, 8.434, 21.032], [10.155, 1.831, 15.02], [5.77, 1.447, 18.907], [5.774, 4.955, 18.807], [8.913, 8.863, 15.422], [8.299, 4.915, 18.667], [3.049, 1.402, 18.605], [1.921, 3.084, 14.519], [0.567, 6.712, 16.914], [7.164, 7.569, 15.121], [4.554, 9.568, 13.133], [6.623, 3.133, 14.156], [6.552, 6.062, 13.733], [3.234, 3.164, 16.829], [0.932, 9.998, 14.13], [5.83, 10.267, 16.938]]}, "run_times": ["melt and quench of 2 cells with the learned potential PET-MAD, 64 runs (153 atoms): 1,870 to 5,090 s each on 4 vCPUs (AMD EPYC, Intel Xeon).", "r²SCAN relaxation, 128 runs (153 atoms): 103 to 1,250 s each on 16 vCPUs (AMD EPYC, Intel Xeon).", "HSE06 single point, 4 runs (153 atoms): 381 to 768 s each on 16 vCPUs (AMD EPYC, Intel Xeon)."]}